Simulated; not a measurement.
{"formula": "Pd2PtZn", "space_group": "P4/mmm", "property": "relaxed structure and formation energy", "method": {"name": "r²SCAN", "program": "dft", "known_error": "On alloys and other crystals with few anions or none in our tests, it missed measured formation enthalpies by 0.05 eV per atom and volumes by 1.5% on average. Its competing phases and elements may have used any of our builds. Put on one zero, their energies agreed within 0.13 meV per atom in nine of ten, but about one magnetic run in fifty ended in another state."}, "notes": ["A learned potential took the relaxation's first steps, and DFT finished it. No distortion of lower symmetry was looked for, except any that an order of spins or orbitals brings, so the crystal may be unstable against one.", "The values with spin–orbit coupling rest on a further run, with no atom moved. All the others leave it out.", "The hull is built from a list of measured and predicted phases of these elements, in the same method. Most of those were relaxed by a learned potential and then loosely by DFT, which in a few left the potential's cell as it was.", "In our tests the cohesive energies of 22 transition metals missed by 0.4 eV per atom on average, and a compound carries its elements' errors in proportion.", "The states at the Fermi level are averaged over about 0.1 eV.", "The formation energy is relative to fcc Pd (ferromagnetic in r²SCAN, unlike the real metal; the moments lower that metal by about 10 meV per Pd atom), fcc Pt and hcp Zn.", "Our list of phases has no other structure of this formula, so none was compared."], "structure": {"cell": {"a": 3.879, "c": 3.881}, "sites": [["Pd", "2e", 0, 0.5, 0.5], ["Pt", "1a", 0, 0, 0], ["Zn", "1c", 0.5, 0.5, 0]], "relaxed_in": "r²SCAN", "before_relaxation": {"source": "a calculated one from the Alexandria database", "space_group": "P4/mmm", "cell": {"a": 3.922, "c": 3.909}, "sites": [["Pd", "2e", 0, 0.5, 0.5], ["Pt", "1a", 0, 0, 0], ["Zn", "1c", 0.5, 0.5, 0]]}}, "values": {"formation_energy_eV_per_atom": -0.333, "energy_above_hull_meV_per_atom": 44, "cohesive_energy_eV_per_atom": 4.17, "band_gap_eV": 0.0, "states_at_fermi_level_per_eV_per_atom": 1.01, "unenhanced_sommerfeld_coefficient_mJ_per_K2_per_mol_of_atoms": 2.39, "density_g_per_cm3": 13.46, "volume_Å3_per_atom": 14.6, "magnetic_order": "none", "formation_energy_with_spin_orbit_eV_per_atom": -0.326, "band_gap_with_spin_orbit_eV": 0.0, "states_at_fermi_level_with_spin_orbit_per_eV_per_atom": 1.0, "dimensions_of_bonding": 3, "is_polar": false, "nearest_neighbours_Å": {"Pd–Pd": 2.74, "Pt–Zn": 2.74}, "neighbours": {"Pd": "4 Pd at 2.74 Å, 4 Pt at 2.74 Å and 4 Zn at 2.74 Å [cuboctahedron]", "Pt": "4 Zn at 2.74 Å and 8 Pd at 2.74 Å [cuboctahedron]", "Zn": "4 Pt at 2.74 Å and 8 Pd at 2.74 Å [cuboctahedron]"}, "shortest_distances_of_other_pairs_Å": {"Pt–Pt": 3.88, "Zn–Zn": 3.88}, "lowest_mixture_of_other_formulas": [{"formula": "Pd2Zn", "space_group": "Pnma", "share_of_atoms": 0.5, "formation_energy_eV_per_atom": -0.48, "structure_is_from": "the Materials Project"}, {"formula": "Pd2Pt3Zn", "space_group": "Fddd", "share_of_atoms": 0.5, "formation_energy_eV_per_atom": -0.274, "structure_is_by_analogy": true}], "energy_above_that_mixture_meV_per_atom": 44}, "notes_on_the_results": {"notes": ["No lower state came from starting with parallel or opposed spins. The first, coarse run had moments, which died in the relaxation."]}, "run_times": {"relaxation_and_ground_state": ["The learned potential PET-MAD, first guess at the structure, which DFT may not use (4 atoms): 16 s on 4 vCPUs (Intel Xeon).", "r²SCAN single point, 16 runs: from 5 s (4 atoms, 600 k-points, light settings) to 23 s (8 atoms, 300 k-points, spin-polarised, light settings) on 4 vCPUs, summing to 3.5 min.", "r²SCAN relaxation, 2 runs (4 atoms, 640 k-points, spin-polarised, 5 steps): 17 to 33 s each on 4 vCPUs.", "r²SCAN relaxation (4 atoms, 3,456 k-points, 7 steps): 12 s on 16 vCPUs (AMD EPYC).", "r²SCAN single point with band energies (4 atoms, 686 k-points, bands at 333 k-points): 12 s on 4 vCPUs (AMD EPYC).", "r²SCAN single point with density of states (4 atoms, 2,662 k-points): 16 s on 4 vCPUs (Intel Xeon).", "r²SCAN+SOC single point with density of states (4 atoms, 2,662 k-points): 15 s on 16 vCPUs (AMD EPYC).", "Together these used 27 vCPU-minutes."]}}